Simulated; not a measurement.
{"formula": "LaTaO4", "space_group": "I4_1/a", "property": "electronic permittivity and Born charges", "method": {"name": "HSE06 perturbation theory, with the ions held, on the structure from r²SCAN", "program": "dft", "known_error": "In our tests of HSE06 on 19 crystals without moments, the electronic permittivity was typically 2% from the measured one, and at worst 35% too low."}, "notes": ["The indices and the reflectance, at normal incidence, hold well below the gap and above the vibrations, and the polarisability is by Clausius and Mossotti's relation. A single permittivity is a mean over directions, and the single index and the reflectance follow from the mean electronic permittivity. The principal indices are listed lowest first, and the birefringence is their spread.", "Tensors have x along a and y in the plane of a and b, and a Born tensor is that of the atom at its site's listed position, with a row for each direction of the field.", "The structure's stability wasn't tested in HSE06.", "The values leave out spin–orbit coupling.", "The remaining notes are on the crystal's structure and ground state.", "In a wide-gap oxide of Ti, V, Nb, Ta, Mo or W, the gap in r²SCAN is typically 0 to 15% below the measured edge of absorption, by our tests."], "structure": {"origin_choice": 2, "cell": {"a": 5.408, "c": 11.606}, "sites": [["La", "4a", 0, 0.25, 0.125], ["Ta", "4b", 0, 0.25, 0.625], ["O", "16f", 0.1621, 0.0079, 0.7116]], "relaxed_in": "r²SCAN", "starting_structure": "a calculated one from the Alexandria database"}, "values": {"electronic_permittivity": 3.93, "refractive_index": 1.98, "principal_refractive_indices": [1.963, 1.993, 1.993], "birefringence": 0.03, "reflectance_below_the_gap": 0.109, "electronic_polarisability_Å3_per_formula_unit": 10.0, "electronic_permittivity_tensor": [[3.97, 0, 0], [0, 3.97, 0], [0, 0, 3.85]], "born_charges_e": [{"site": "La", "mean": 4.44, "tensor": [[4.49, -0.18, 0], [0.18, 4.49, 0], [0, 0, 4.34]]}, {"site": "Ta", "mean": 5.01, "tensor": [[5.1, 0.19, 0], [-0.19, 5.1, 0], [0, 0, 4.81]]}, {"site": "O", "mean": -2.36, "tensor": [[-2.14, 0.84, -0.36], [0.85, -2.66, 0.84], [-0.27, 0.86, -2.29]]}]}, "measured": ["Measured on LaTaO4 (monoclinic P21/c): electronic permittivity 4.63 (ceramic, 300 K, infrared reflectivity fit)."], "ground_state": {"method": "r²SCAN", "program": "dft", "energy_above_hull_meV_per_atom": 13, "magnetic_order": "none"}, "notes_on_the_results": {"notes": ["The remaining notes are on the crystal's structure and ground state.", "The crystal lies 13 meV per atom above another structure of this formula, a measured one (COD 1528966) in space group P2_1/c."]}, "run_times": {"this_property": ["HSE06 single point (12 atoms, 16 k-points): 8 s on 16 vCPUs (Intel Xeon).", "HSE06 DFPT permittivity and Born charges with their ground state (12 atoms, 16 k-points, further k-points of its own for the field's response): 32 s on 16 vCPUs (AMD EPYC).", "Together these used 11 vCPU-minutes."]}}